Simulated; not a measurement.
{"formula": "Sr2Cu4InGa3", "space_group": "P-4m2", "property": "relaxed structure and formation energy", "method": {"name": "r²SCAN", "program": "dft", "known_error": "On alloys and other crystals with few anions or none in our tests, it missed measured formation enthalpies by 0.05 eV per atom and volumes by 1.5% on average. Its competing phases and elements may have used any of our builds. Put on one zero, their energies agreed within 0.13 meV per atom in nine of ten, but about one magnetic run in fifty ended in another state."}, "notes": ["A learned potential took the relaxation's first steps, and DFT finished it. No distortion of lower symmetry was looked for, except any that an order of spins or orbitals brings, so the crystal may be unstable against one.", "The hull is built from a list of measured and predicted phases of these elements, in the same method. Most of those were relaxed by a learned potential and then loosely by DFT, which in a few left the potential's cell as it was.", "In our tests the cohesive energies of 22 transition metals missed by 0.4 eV per atom on average, and a compound carries its elements' errors in proportion.", "The states at the Fermi level are averaged over about 0.1 eV.", "A label such as Cu1 counts that element's sites, in the structure's order.", "The formation energy is relative to fcc Sr (ferromagnetic in r²SCAN, unlike the real metal; the moments lower that metal by about 8 meV per Sr atom), fcc Cu, tetragonal In and α-Ga.", "Our list of phases has no other structure of this formula, so none was compared."], "structure": {"cell": {"a": 4.347, "c": 10.354}, "sites": [["Sr", "2g", 0, 0.5, 0.2401], ["Cu", "1a", 0, 0, 0], ["Cu", "1b", 0.5, 0.5, 0], ["Cu", "2g", 0, 0.5, 0.6438], ["In", "1c", 0.5, 0.5, 0.5], ["Ga", "1d", 0, 0, 0.5], ["Ga", "2g", 0, 0.5, 0.8877]], "relaxed_in": "r²SCAN", "before_relaxation": {"source": "a calculated one from the Alexandria database", "space_group": "P-4m2", "cell": {"a": 4.386, "c": 10.524}, "sites": [["Sr", "2g", 0, 0.5, 0.2396], ["Cu", "1a", 0, 0, 0], ["Cu", "1b", 0.5, 0.5, 0], ["Cu", "2g", 0, 0.5, 0.6451], ["In", "1c", 0.5, 0.5, 0.5], ["Ga", "1d", 0, 0, 0.5], ["Ga", "2g", 0, 0.5, 0.8854]]}}, "values": {"formation_energy_eV_per_atom": -0.297, "energy_above_hull_meV_per_atom": 67, "cohesive_energy_eV_per_atom": 3.31, "band_gap_eV": 0.0, "states_at_fermi_level_per_eV_per_atom": 0.45, "unenhanced_sommerfeld_coefficient_mJ_per_K2_per_mol_of_atoms": 1.07, "density_g_per_cm3": 6.39, "volume_Å3_per_atom": 19.57, "magnetic_order": "none", "dimensions_of_bonding": 3, "is_polar": false, "nearest_neighbours_Å": {"Cu–Ga": 2.46, "Cu–In": 2.63, "Sr–Cu": 3.3}, "neighbours": {"Sr": "8 Cu at 3.30 Å, 6 Ga (4 at 3.35 and 2 at 3.46 Å) and 2 In at 3.46 Å", "Cu1 and Cu2": "4 Ga at 2.46 Å, 4 Cu at 3.07 Å and 4 Sr at 3.30 Å", "Cu3": "3 Ga (1 at 2.53 and 2 at 2.63 Å), 2 In at 2.63 Å and 4 Sr at 3.30 Å", "In": "4 Cu at 2.63 Å, 4 Ga at 3.07 Å and 4 Sr at 3.46 Å [distorted cuboctahedron]", "Ga1": "4 Cu at 2.63 Å, 4 In at 3.07 Å and 4 Sr at 3.46 Å [distorted cuboctahedron]", "Ga2": "5 Cu (4 at 2.46 and 1 at 2.53 Å) and 4 Sr at 3.35 Å"}, "shortest_distances_of_other_pairs_Å": {"Ga–Ga": 3.85}, "lowest_mixture_of_other_formulas": [{"formula": "SrGa2", "space_group": "P6/mmm", "share_of_atoms": 0.45, "formation_energy_eV_per_atom": -0.602, "structure_is_from": "the Materials Project"}, {"formula": "Cu", "share_of_atoms": 0.4}, {"formula": "SrIn2", "space_group": "P6_3/mmc", "share_of_atoms": 0.15, "formation_energy_eV_per_atom": -0.621, "structure_is_from": "the Materials Project"}], "energy_above_that_mixture_meV_per_atom": 67}, "notes_on_the_results": {"notes": ["No lower state came from starting with parallel spins."]}, "run_times": {"relaxation_and_ground_state": ["The learned potential PET-MAD, first guess at the structure, which DFT may not use (10 atoms): 10 s on 4 vCPUs (Intel Xeon).", "r²SCAN single point, 5 runs (10 atoms): from 16 s (192 k-points, light settings) to 35 s (432 k-points) on 4 vCPUs (AMD EPYC), summing to 1.9 min.", "r²SCAN relaxation (10 atoms, 196 k-points, 5 steps): 30 s on 4 vCPUs (AMD EPYC).", "r²SCAN single point with band energies (10 atoms, 256 k-points, bands at 115 k-points): 16 s on 16 vCPUs (AMD EPYC).", "Together these used 15 vCPU-minutes."]}}